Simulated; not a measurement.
{"title": "Selective deposition: a molecule's loss from a full layer of toluidine [p-toluidine] on amorphous HfO₂ with 6.7 OH per nm², by heat", "notation": "A star marks what is bound to the surface. Where an atom or a bond is called the face's, it may be the layer's.", "scope": "Only a few sorts of loss were searched, and “the by-product” is whatever leaves the layer. The molecule's going back as it came isn't among them. A step that takes a proton of the face's was tried only for a molecule with one nearby. No other isomer of what leaves was searched.", "series": [{"series": "Selective deposition: a molecule's loss from a layer of toluidine [p-toluidine] on each surface, by heat", "what_changes": "the surface"}, {"series": "Selective deposition: a molecule's loss from a layer of each inhibitor on amorphous HfO₂ with 6.7 OH per nm², by heat", "what_changes": "the inhibitor"}], "method": {"slab": "The slab was cut from a glass that the learned potential PET-MAD-S 1.6 quenched from the melt, and that r²SCAN+rVV10 relaxed to zero stress. Its lower part is held, and carries three split water molecules. That potential placed the water, and annealed the slab, and r²SCAN+rVV10 then chose among several forms. It carries a layer of C₇H₈N from toluidine, held by N–Hf bonds, in place of some of the face's OH (toluidine + OH* → C₇H₈N* + H₂O), with 5 in the cell, or 4.2 per nm². Learned potentials proposed that packing, and it's full by our own criterion. For each sort of loss up to three molecules were tried, from the half that the potential finds better held (or the nearest pairs, for a disulfide), and the easiest is given. A weaker one may go sooner, and the last ones later. For this record DFT relaxed all but the 49 held atoms of the slab's 175 (Hf₂₈C₃₅H₄₉N₅O₅₈), in a periodic cell of 11.05 by 10.82 Å at 92° (1.19 nm²) that is 32.5 Å high.", "dft": "Plane-wave PAW DFT, with a cutoff of 540 eV (around which the plane waves fade out), the Γ point alone, Gaussian smearing of 0.01 eV and a dipole correction. Each gas is one molecule in a box, at the same cutoff. Structures were converged on r²SCAN+rVV10's own forces, to 0.03 eV/Å unless a doubt says otherwise, by our optimiser, in which a learned potential only chooses the next point. Each energy is then a single point with a search for lower electronic states, magnetic ones included. The values in HSE06-D3(BJ), optB88-vdW, rev-vdW-DF2 and ωB97M-V are such single points on r²SCAN+rVV10's structures, and not those methods' own minima or saddles.", "search_for_reactions": "The sorts of reaction were chosen by rule, from the molecule's groups and the face's sites. Each was searched with the potential PET-MAD (PET-MAD-S 1.6, learned from r²SCAN without spin), with D3(BJ) added, from many conformers at a few sites of each kind, by climbing from half-made bonds and by driving them. DFT followed the likeliest paths of the likeliest sorts, going by their tops and by how firmly their products are held. A product is its own path's, and a lower one may lie at another site. A saddle has a negative curvature in DFT, and was followed down on both sides. No barrier was searched for between the layer and a path's own start. A lower path, or another reaction altogether, may exist.", "warnings": "The optimiser's points go through the program's interface for dynamics, which can warn of a trajectory's energy whenever the search jumps to an unrelated structure. A real change of electronic state at a given structure shows against its single point, and is then listed as a doubt.", "states": "All of these are r²SCAN+rVV10's, unless a key names another method. An atom's number is its place in the cell, and a bonded neighbour is any atom within about 1.3 times the sum of the covalent radii, which at a saddle can be a mere contact. Energies count from the surface before the step, with any arriving gas far away. An imaginary wavenumber is from DFT's curvature along a direction that the optimiser's model gave, so its size is a lower limit. A slab's gap and edges are those of the whole thin slab at its k-points, surface states and underside included, so they aren't the material's own. Where a molecule has no bound empty level, its LUMO is a state of its box. The dipole is the whole cell's, and is positive where its positive end is on top. Lists of vibrations hold the other atoms still, and so can give a smaller imaginary one. Positions are those of the molecule and the atoms that hold it, with the vacuum along +z."}, "known_errors": ["This method's transition states missed our check against measurements: r²SCAN+rVV10 put 18 of 19, mostly of small molecules on silicon and metals, lower against the gas than experiments do, and was off by 0.38 eV on average (76% of their mean size, or 3.7 decades in a rate at 250 °C), and rev-vdW-DF2 by 0.30 eV (59%). A second check judged r²SCAN+rVV10's mean errors by pass marks that we fixed beforehand. Its measurements are mostly of small molecules, and its desorptions mostly of weakly bound ones, near 200 K. The 55 free-energy barriers to desorption from metals were 22% off, mostly too high, which passes, but is no better than guessing one value for all (rev-vdW-DF2 was 30% off, mostly too low, and misses). Without Au and Ag r²SCAN+rVV10's error is 32%, which would miss. The 31 on bare oxides and graphite were 18% off, which passes (rev-vdW-DF2 was 29% off, and misses). The 20 prefactors of desorption were 1.5 decades off, mostly too high, which only just passes, but is no better than guessing one value for all. The 16 free-energy barriers to a first reaction on metals were 26% off, mostly too low, which misses (rev-vdW-DF2 was 26% off, mostly too low, and misses). The 14 free-energy barriers to a layer's decomposition on metals were 51% off, mostly too high, which misses, and is no better than guessing one value for all (rev-vdW-DF2 was 50% off, and misses). The worst was four times too high, in a perfect layer that left its fragments no free site, and 3 more layers gave no value. The 10 chances that a precursor reacts at a collision were 4.2 decades off, too high in 8, which misses, and is no better than guessing one value for all (rev-vdW-DF2 was 4.0 decades off, too high in 8, and misses). About half of those references are our estimates from the dose that saturates a face, whereas the calculation is for its best site. The 12 chances that H₂ or CH₄ reacts at a collision with a metal were 1.6 decades off, too high in 12, which passes (rev-vdW-DF2 was 1.0 decades off, too high in 10, and passes). The 43 full layers' densities were 27% off, which misses. On metals the outcome was right for 42 of 43 molecules that react on heating, and 18 of 27 that leave whole, which misses. Another 5 of its slowest cases hadn't ended. No rate was checked for a precursor of Mo, Ru or Hf, on a native oxide, or for any precursor on a layer.", "Outside the rates, energies are electronic ones, extrapolated to no smearing, with no zero-point, thermal or entropy terms and no spin–orbit coupling. They hold for this slab and coverage, and the slab's size wasn't varied for this case.", "The layer is one small, perfect patch, and its neighbours' rearranging adds noise to every energy. A molecule beside a gap, a step or an earlier loss may go much sooner. One that has made further bonds to the face or to its neighbours, which this layer leaves out, may go much later.", "These are calculated steps on ideal slabs, and no forecast of whether or where a film grows, even where the methods agree. A rule that we built on such steps called 22 of 50 published cases of selective deposition rightly (44%), where always saying “no selectivity” gets 25."], "doubts": ["This is one patch of 1.2 nm² of one glass, whose sites differ from each other and from other patches'."], "reactions": [{"sort": "leaving with a proton of the face's", "equation": "C₇H₈N* + H* → toluidine", "reacting_bonds": {"where_the_path's_search_began": "with the proton of an OH bonded to two Hf, for the second molecule that was tried", "bonds_to_form": ["H94–N117"], "bonds_to_break": ["O72–H94"], "bonds_free_to_break_or_stay": ["N117–Hf55"]}, "outcome": "One saddle was found on the path.", "values": [{"quantity": "energy of the highest saddle, from the surface before it", "eV": {"r²SCAN+rVV10": 0.66, "HSE06-D3(BJ)": 0.67, "optB88-vdW": 0.64, "rev-vdW-DF2": 0.6, "ωB97M-V": 0.76}, "agreement": "The slab's 5 methods with dispersion agree on the sign, and span 0.16 eV, or 24% of r²SCAN+rVV10's value."}, {"quantity": "reaction energy with all the products on the surface, from the surface before it", "eV": {"r²SCAN+rVV10": 0.32, "HSE06-D3(BJ)": 0.33, "optB88-vdW": 0.27, "rev-vdW-DF2": 0.27, "ωB97M-V": 0.31}, "agreement": "The slab's 5 methods with dispersion agree on the sign, and span 0.06 eV, or 19% of r²SCAN+rVV10's value."}, {"quantity": "reaction energy with the by-product in the gas, from the surface before it", "eV": {"r²SCAN+rVV10": 1.54, "HSE06-D3(BJ)": 1.51, "optB88-vdW": 1.59, "rev-vdW-DF2": 1.27, "ωB97M-V": 1.72}, "agreement": "The slab's 5 methods with dispersion agree on the sign, and span 0.45 eV, or 29% of r²SCAN+rVV10's value."}, {"quantity": "desorption energy of the by-product, which includes the surface's relaxation afterwards, with no barrier searched for", "eV": {"r²SCAN+rVV10": 1.22, "HSE06-D3(BJ)": 1.18, "optB88-vdW": 1.32, "rev-vdW-DF2": 1.0, "ωB97M-V": 1.41}, "agreement": "The slab's 5 methods with dispersion agree on the sign, and span 0.41 eV, or 34% of r²SCAN+rVV10's value."}], "states": [{"state": "the path's start", "is": "a minimum", "energy_eV": 0.0, "lengths_Å": {"H94–N117": 2.54, "O72–H94": 0.97, "N117–Hf55": 2.14}}, {"state": "the saddle", "is": "a saddle", "energy_eV": 0.66, "lengths_Å": {"H94–N117": 1.31, "O72–H94": 1.18, "N117–Hf55": 2.33}, "angles_deg": {"O72–H94–N117": 148, "Hf55–N117–H94": 67}, "imaginary_wavenumber_per_cm": 1030, "bonded_neighbours_Å": {"Hf55": "O80 2.05, O70 2.06, O72 2.10, O51 2.24, H94 2.18, N149 2.30, N117 2.33, N133 2.42", "O72": "H94 1.18, Hf74 2.00, Hf55 2.10", "H94": "O72 1.18, N117 1.31, Hf55 2.18", "N117": "H125 1.02, H94 1.31, C116 1.41, Hf55 2.33"}, "bader_charges_e": {"Hf55": 2.64, "O72": -1.3, "H94": 0.57, "N117": -1.31}, "gap_eV": {"r²SCAN+rVV10": 2.78, "HSE06-D3(BJ)": 3.55}, "dipole_e_Å": 0.46}, {"state": "the path's end", "is": "a minimum", "energy_eV": 0.32, "lengths_Å": {"H94–N117": 1.03, "O72–H94": 2.21, "N117–Hf55": 2.4}, "bonded_neighbours_Å": {"Hf55": "O72 1.98, O70 2.08, O80 2.08, O51 2.26, N149 2.27, N117 2.40, N133 2.57", "O72": "Hf74 1.96, Hf55 1.98", "H94": "N117 1.03", "N117": "H125 1.02, H94 1.03, C116 1.46, Hf55 2.40"}, "bader_charges_e": {"Hf55": 2.63, "O72": -1.27, "H94": 0.42, "N117": -1.17}, "gap_eV": {"r²SCAN+rVV10": 2.88, "HSE06-D3(BJ)": 3.64}, "dipole_e_Å": 0.7}, {"state": "the surface after the step", "is": "a minimum", "bonded_neighbours_Å": {"Hf55": "O72 1.96, O80 2.06, O70 2.06, O51 2.16, N149 2.29, N133 2.36", "O72": "Hf55 1.96, Hf74 1.99"}, "bader_charges_e": {"Hf55": 2.61, "O72": -1.27}, "gap_eV": {"r²SCAN+rVV10": 2.89, "HSE06-D3(BJ)": 3.69}, "band_edges_from_the_vacuum_eV": {"r²SCAN+rVV10": {"highest_filled": -4.43, "lowest_empty": -1.54}, "HSE06-D3(BJ)": {"highest_filled": -4.79, "lowest_empty": -1.1}}, "dipole_e_Å": 0.48}, {"state": "the leaving gas", "is": "a molecule of C₇H₉N", "lengths_Å": {"H94–N117": 1.01}, "bonded_neighbours_Å": {"H94": "N117 1.01", "N117": "H94 1.01, H125 1.01, C116 1.39"}, "bader_charges_e": {"H94": 0.38, "N117": -1.15}, "homo_lumo_gap_eV": {"r²SCAN+rVV10": 4.1, "HSE06-D3(BJ)": 4.85}}], "vibrations_at_its_top": {"method": "r²SCAN+rVV10, harmonic, with imaginary wavenumbers written as negative", "moving_atoms": "C7H9NO", "zero_point_energy_less_the_reactants_eV": -0.11, "wavenumbers_per_cm": [3479, 3153, 3146, 3122, 3116, 3109, 3072, 3006, 1681, 1640, 1602, 1534, 1487, 1474, 1455, 1411, 1396, 1362, 1337, 1269, 1237, 1215, 1196, 1130, 1051, 1032, 1003, 972, 941, 860, 840, 825, 795, 746, 731, 663, 654, 524, 512, 473, 460, 426, 370, 339, 280, 207, 173, 160, 127, 118, 92, 83, 43, -1024]}, "positions_Å": {"the saddle": "Hf55 4.19 4.53 16.71; O72 4.87 2.74 17.57; Hf74 4.94 1.30 16.17; H94 5.01 3.51 18.46; C112 10.18 4.15 21.48; C113 8.89 4.43 20.78; C114 7.72 4.71 21.49; C115 6.50 4.85 20.86; C116 6.39 4.71 19.47; N117 5.13 4.76 18.84; C118 7.56 4.47 18.74; C119 8.78 4.34 19.39; H120 10.39 3.08 21.50; H121 11.02 4.63 20.98; H122 10.15 4.50 22.52; H123 7.77 4.80 22.58; H124 5.60 5.04 21.44; H125 4.43 5.02 19.52; H126 7.50 4.35 17.66; H127 9.67 4.13 18.81", "the surface after the step": "O51 3.84 2.86 15.14; Hf55 4.20 4.47 16.54; O70 5.81 5.53 15.82; O72 5.05 2.93 17.41; Hf74 4.96 1.39 16.16; O80 3.20 5.19 14.90; N133 3.27 6.53 17.24; N149 2.24 3.61 17.35"}}], "rates": {"about": "Rates are by transition-state theory, from each named method's energies on r²SCAN+rVV10's structures, with a value for each temperature. The spread is the range of the methods' logarithms. rev-vdW-DF2 and optB88-vdW are close kin, so their agreement shows little. Gases are ideal, with their translation, rigid rotation, symmetry number and spin. Calculated vibrations are r²SCAN+rVV10's harmonic ones, of the whole molecule and of the surface's light atoms that it engages. A small imaginary one counts as real, and any under 50 cm⁻¹ is raised to that. Every site is taken to cover 0.2 nm², to match the calculated one, to ignore its neighbours and to trap each molecule that strikes it while it's empty. Desorption follows from that by detailed balance. “At once” marks a constant over kT/h, about 10¹³ s⁻¹, where this theory fails and no spread is given. A reaction's rate is how fast an unreacted site is converted for good, if that were its only reaction. A layer's group that leaves as a molecule counts as lost only once it's in the gas. Tunnelling, other conformers and a weakly bound molecule's free gliding are left out, so the spread isn't the whole error. These are single steps on an ideal face, and not rates of growth.", "celsius": [150, 250, 350, 450], "reactions": [{"equation": "C₇H₈N* + H* → toluidine", "vibrations": "calculated", "over_its_transition_state": {"log10_prefactor_per_second_at_250_C": 13.0, "arrhenius_activation_energy_eV_at_250_C": {"r²SCAN+rVV10": 0.56, "rev-vdW-DF2": 0.51, "optB88-vdW": 0.54, "HSE06-D3(BJ)": 0.57, "ωB97M-V": 0.66}, "log10_rate_constant_per_second": {"r²SCAN+rVV10": [6.3, 7.6, 8.4, 9.1], "rev-vdW-DF2": [7.0, 8.1, 8.9, 9.5], "optB88-vdW": [6.5, 7.8, 8.6, 9.2], "HSE06-D3(BJ)": [6.2, 7.5, 8.4, 9.0], "ωB97M-V": [5.1, 6.6, 7.7, 8.4], "spread": [1.9, 1.5, 1.2, 1.1]}}, "log10_reverse_rate_constant_per_second": {"r²SCAN+rVV10": [10.6, 11.1, 11.4, 11.6], "rev-vdW-DF2": [10.7, 11.1, 11.4, 11.7], "optB88-vdW": [10.2, 10.7, 11.1, 11.4], "HSE06-D3(BJ)": [10.6, 11.1, 11.4, 11.6], "ωB97M-V": [9.3, 10.0, 10.5, 10.8], "spread": [1.4, 1.1, 0.9, 0.9]}, "desorption_of_its_by_product": {"log10_prefactor_per_second_at_250_C": 19.0, "arrhenius_activation_energy_eV_at_250_C": {"r²SCAN+rVV10": 1.1, "rev-vdW-DF2": 0.88, "optB88-vdW": 1.2, "HSE06-D3(BJ)": 1.06, "ωB97M-V": 1.3}, "log10_rate_constant_per_second": {"r²SCAN+rVV10": [5.9, 8.4, 10.1, 11.3], "rev-vdW-DF2": [8.5, 10.5, 11.9, 12.8], "optB88-vdW": [4.6, 7.4, 9.2, 10.6], "HSE06-D3(BJ)": [6.3, 8.8, 10.4, 11.5], "ωB97M-V": [3.5, 6.5, 8.5, 9.9], "spread": [5.0, 4.0, 3.4, 2.9]}}, "log10_rate_per_site_per_second": {"r²SCAN+rVV10": [1.5, 4.9, 7.1, 8.6], "rev-vdW-DF2": [4.8, 7.4, 8.8, 9.4], "optB88-vdW": [1.0, 4.4, 6.7, 8.3], "HSE06-D3(BJ)": [1.9, 5.2, 7.3, 8.7], "ωB97M-V": [-0.6, 3.2, 5.7, 7.4], "spread": [5.4, 4.2, 3.1, 2.0]}}]}, "run_times": ["r²SCAN+rVV10 relaxation, with the learned potential PET-MAD choosing the steps, 2 runs (158 to 175 atoms): 109 to 304 s each on 16 vCPUs (AMD EPYC, Intel Xeon).", "r²SCAN+rVV10 single point, with a search for lower electronic states, 7 runs (158 to 175 atoms): 218 to 1,080 s each on 16 vCPUs (AMD EPYC, Intel Xeon).", "search for the step's paths with the learned potential PET-MAD and D3(BJ) (175 atoms): 1,651 s on 32 vCPUs (AMD EPYC).", "r²SCAN+rVV10 search for saddles and their ends in the DFT code, with the learned potential PET-MAD choosing the steps (175 atoms): 2,252 s on 16 vCPUs (Intel Xeon).", "r²SCAN+rVV10 relaxation of a molecule in the DFT code, with the learned potential PET-MAD choosing the steps (17 atoms): 78 s on 8 vCPUs (Intel Xeon).", "r²SCAN+rVV10 single point of a molecule in the DFT code, with a search for lower electronic states (17 atoms): 123 s on 8 vCPUs (Intel Xeon).", "rev-vdW-DF2 single point of a molecule in the DFT code, with a search for lower electronic states (17 atoms): 52 s on 8 vCPUs (Intel Xeon).", "optB88-vdW single point of a molecule in the DFT code, with a search for lower electronic states (17 atoms): 55 s on 8 vCPUs (Intel Xeon).", "HSE06-D3(BJ) single point of a molecule in the DFT code, with a search for lower electronic states (17 atoms): 81 s on 8 vCPUs (Intel Xeon).", "ωB97M-V single point of a molecule in the DFT code, with a search for lower electronic states (17 atoms): 386 s on 8 vCPUs (Intel Xeon).", "rev-vdW-DF2 single point, with a search for lower electronic states (175 atoms): 242 s on 16 vCPUs (Intel Xeon).", "optB88-vdW single point, with a search for lower electronic states (175 atoms): 157 s on 16 vCPUs (Intel Xeon).", "HSE06-D3(BJ) single point, with a search for lower electronic states (175 atoms): 2,071 s on 16 vCPUs (Intel Xeon).", "ωB97M-V single point, with a search for lower electronic states (175 atoms): 3,753 s on 16 vCPUs (Intel Xeon).", "rev-vdW-DF2 single points on 3 structures in the DFT code, with a search for lower electronic states (175 atoms): 636 s on 16 vCPUs (Intel Xeon).", "optB88-vdW single points on 3 structures in the DFT code, with a search for lower electronic states (175 atoms): 194 s on 16 vCPUs (AMD EPYC).", "HSE06-D3(BJ) single points on 3 structures in the DFT code, with a search for lower electronic states (175 atoms): 3,117 s on 16 vCPUs (Intel Xeon).", "ωB97M-V single points on 3 structures in the DFT code, with a search for lower electronic states (175 atoms): 16,133 s on 16 vCPUs (Intel Xeon).", "r²SCAN+rVV10 force constants by finite differences in the DFT code, 7 runs (158 to 175 atoms): 301 to 2,315 s each on 16 vCPUs (AMD EPYC, Intel Xeon).", "r²SCAN+rVV10 force constants by finite differences in the DFT code (17 atoms): 932 s on 8 vCPUs (Intel Xeon)."]}